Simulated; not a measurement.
{"formula": "KBaVO4", "space_group": "Pnma", "property": "effective masses", "method": {"name": "r²SCAN without spin–orbit coupling or phonons, as the bare bands' conductivity masses, averaged over each edge's carriers at 300 K", "program": "The DFT code and BoltzTraP2 26.3.1"}, "notes": ["A carrier's mass is the harmonic mean over directions.", "The distance to the next band is the least at one k-point, among the states within 0.1 eV of the edge.", "Coordinates of k are in the reciprocal axes of the conventional cell.", "The remaining notes are on the crystal's structure and ground state.", "In a chromate or an alkali metal's vanadate, the gap in r²SCAN can be too wide, as four were by 15 to 23% in our tests."], "caution": "Some of these results are doubtful; see the notes after them.", "structure": {"cell": {"a": 7.772, "b": 5.887, "c": 10.393}, "sites": [["K", "4c", 0.1607, 0.25, 0.0768], ["Ba", "4c", 0.4932, 0.25, 0.8051], ["V", "4c", 0.2304, 0.25, 0.4177], ["O", "4c", 0.0114, 0.25, 0.4238], ["O", "4c", 0.308, 0.25, 0.5726], ["O", "8d", 0.2015, 0.5104, 0.8398]], "relaxed_in": "r²SCAN", "starting_structure": "a measured one from the Crystallography Open Database"}, "values": {"electron_mass_mₑ": 15, "electron_masses_by_direction_mₑ": {"along a": 12, "along c": 13, "along b": 25}, "electron_density_of_states_mass_mₑ": 20, "effective_density_of_conduction_states_at_300_K_per_cm3": 2.2e+21, "conduction_bottom_at": "zone-boundary point k = (0, 0.5, 0.5)", "distance_to_the_next_conduction_band_eV": 0.0, "hole_mass_mₑ": 4.3, "hole_masses_by_direction_mₑ": {"along c": 3.6, "along b": 4.3, "along a": 5.3}, "hole_density_of_states_mass_mₑ": 7.4, "effective_density_of_valence_states_at_300_K_per_cm3": 5.1e+20, "valence_top_at": "near k = (0.12, 0, 0)", "distance_to_the_next_valence_band_eV": 0.0}, "ground_state": {"method": "r²SCAN", "program": "dft", "energy_above_hull_meV_per_atom": 0, "magnetic_order": "none"}, "notes_on_the_results": {"notes": ["The conduction band comes within 0.02 eV of its bottom at a point near k = (0.12, 0, 0) too.", "Two bands meet at the conduction bottom."], "on_the_method": {"known_error": "We have no test on bands as narrow as its electrons' and holes', whose masses depend strongly on the functional, and whose real carriers often hop as small polarons."}}, "run_times": {"this_property": ["r²SCAN single point with band energies, 5 runs (28 atoms, 24 k-points): from 11 s (bands at 30 k-points) to 51 s (bands at 320 k-points) on 16 vCPUs (AMD EPYC), summing to 3.0 min.", "r²SCAN single point with band energies (28 atoms, 24 k-points, bands at 2 k-points): 16 s on 4 vCPUs (AMD EPYC).", "BoltzTraP2, band interpolation and Boltzmann transport (28 atoms, 20 bands, 400 irreducible k-points): 5 s on 4 vCPUs (AMD EPYC).", "Together these used 50 vCPU-minutes."]}}